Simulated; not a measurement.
{"formula": "La6ZnGa5", "space_group": "Immm", "property": "optical response and colour of a metal", "method": {"name": "r²SCAN", "program": "dft", "known_error": "In our tests on 21 metals, its reflectance near 633 nm missed the measured one by 4 percentage points in the median, but by 19 to 28 in copper, TiN and AuAl₂, and in an earlier test by 38 in VN."}, "notes": ["The spectrum is that of independent particles, without local fields or spin–orbit coupling. The free electrons' damping isn't calculated, but taken as 0.1 eV. The transitions between bands are smeared by 0.1 eV, and their lifetimes, which would smooth peaks and dips, are left out.", "A reflectance is a flat surface's at normal incidence, and the colour is that of its mirror reflection in daylight. They and ε are means over polarisations. The film is free-standing and has that mean ε, and the sunlight is AM1.5G. The sphere is far smaller than the wavelength, and a value for a range is a mean over photon energy. The dip is the lowest clear local minimum from 390 to 750 nm, and its place is only rough.", "r²SCAN misplaces the f levels of La, so the transitions from or to them are unreliable.", "The lowest plasmon is taken as the first energy at which ε₁ rises through zero with an ε₂ under 2, or under 5 if that zero is sharp. The strongest peak of energy loss can lie far higher. Over 8 eV ε₁ often grazes zero, so the plasmon can be many eV wide, and another zero could have counted. Its energy hasn't been tested against measurement."], "structure": {"cell": {"a": 5.336, "b": 7.544, "c": 16.013}, "sites": [["La", "4g", 0, 0.2506, 0], ["La", "8l", 0, 0.2497, 0.3327], ["Zn", "2b", 0, 0.5, 0.5], ["Ga", "2c", 0.5, 0.5, 0], ["Ga", "4i", 0, 0, 0.163], ["Ga", "4j", 0.5, 0, 0.3338]], "relaxed_in": "r²SCAN", "starting_structure": "a calculated one from the Alexandria database"}, "values": {"unscreened_plasma_energy_of_free_electrons_eV": 2.94, "polarisation_of_plasmon_and_onset": "none, as they are those of the mean ε", "lowest_plasmon_eV": 12.41, "interband_onset_eV": null, "reflectance_percent": {"450 nm": 60, "550 nm": 64, "633 nm": 58, "650 nm": 58}, "permittivity_at_633_nm": {"ε1": -1.5, "ε2": 25}, "dip_in_reflectance": {"wavelength_nm": 630, "reflectance_percent": 58}, "interband_ε2": {"0.5 eV": 19, "0.75 eV": 24, "1 eV": 41, "1.25 eV": 46, "1.5 eV": 37, "2 eV": 25, "3 eV": 10, "5 eV": 7.2}, "plasmonic_quality_−ε1/ε2_at_633_nm": 0.06, "colour_CIELAB": {"L*": 83, "a*": -5, "b*": 1, "C*": 5}, "sunlight_absorbed_by_an_opaque_piece_percent": 39, "daylight_through_a_10_nm_film_percent": 18, "width_of_hyperbolic_range_eV": 0.0, "absorption_of_a_small_sphere_in_water_um2_per_um3": {"400 to 700 nm": 16, "700 to 1350 nm": 3.6}, "mean_interband_ε2_from_800_to_2500_nm": 35}, "ground_state": {"method": "r²SCAN", "program": "dft", "energy_above_hull_meV_per_atom": 56, "magnetic_order": "none"}, "notes_on_the_results": {"notes": ["The free electrons' plasma energy is 2.94 eV (2.9 along a, 3.0 along b and 2.9 along c). The mean ε₁ first rises through zero at 0.58 eV, but with an ε₂ of 21 that is too damped to count as a plasmon. The lowest zero that is sharp, or has little loss, is the plasmon at 12.41 eV.", "Up to 8 eV, the mean ε₂ of the transitions between bands has local peaks of 47 at 1.2 eV and 7.3 at 5.0 eV. It is already over 1 at 0.3 eV, the lowest energy that is looked at, so no onset is given. A clear window, in which it stays under 1 just above the plasmon, is looked for only where the plasmon lies under 5 eV.", "Between 0.5 and 5 eV, a small sphere of it in water absorbs with its most prominent peak at 4.40 eV, where its cross-section for each volume is 92 μm² per μm³ and ε is −2.4 + 4.8i. The sphere's plasmon needs ε₁ near −3.5 and a small ε₂.", "From 1.36 eV to 1.43 eV, ε₁ is negative for one polarisation and positive for another. But to count as hyperbolic it has to be larger in size than ε₂ in both, and no such range is 0.05 eV wide. Within that stretch it comes nearest at 1.40 eV, where ε is 1.8 + 43i along a, −0.39 + 42i along b and −1.9 + 41i along c."]}, "run_times": {"this_property": ["r²SCAN single point with independent-particle optics (12 atoms, 192 k-points, 96-point k-mesh for the optics, 234 bands, k·p interpolation between the k-points): 4.0 min on 4 vCPUs (AMD EPYC)."]}}